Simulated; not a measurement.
{"formula": "CrCoNi6", "space_group": "Amm2", "property": "magnetocrystalline anisotropy and orbital moments", "method": {"name": "r²SCAN with spin–orbit coupling, in the projected form, by second variation, summed by tetrahedra", "program": "dft", "known_error": "On 20 ferromagnetic metals in our tests, given their measured structures and orders, it had the measured easy direction for 16 and the anisotropy constant within a factor of two for 10, but another order can reverse its sign. r²SCAN has no unique form for spins that can tilt. On 60 random magnets with small cells, in the DFT code but with smearing, older PAW data and coarser k-meshes, the spin–orbit part in its multicollinear form, which we trust less, differed from the projected form's by a median of 21%, and had the other sign for 6. In the projected form, second variation came within 10% of self-consistent runs for 56 of the 58 of those that had both."}, "notes": ["The anisotropy field is 2K/M, the magnetic hardness is √(K/μ₀M²), and the bound on the energy product is for a coercivity as large as that field.", "The anisotropy is for 0 K, and includes the dipolar energy. We haven't tested the orbital moments against measurements.", "The remaining notes are on the crystal's structure and ground state.", "r²SCAN puts the magnetic metals Cr, Fe and Co too low in energy beside many of their compounds, so one that has been made can seem unstable, most of all where that element is among its competing phases.", "r²SCAN can give a metal moments that are too large, or that the real one lacks, and can choose the wrong order."], "values": {"anisotropy_constant_MJ_per_m3": 0.17, "anisotropy_energy_meV_per_magnetic_atom": 0.013, "easy_axis": "b", "hard_axis": "c", "direction_is_clear_of_the_k_point_error": true, "anisotropy_field_T": 1.5, "magnetic_hardness_parameter": 1.63, "bound_on_the_energy_product_kJ_per_m3": 16, "spin_magnetisation_T": 0.28, "orbital_moments_μB": {"spins along b": {"Co": 0.079, "Ni1": 0.063, "Ni2": 0.025, "Ni3": 0.038, "Ni4": 0.041}, "spins along a": {"Co": 0.084, "Ni1": 0.064, "Ni2": 0.032, "Ni3": 0.035, "Ni4": 0.038}}}, "structure": {"cell": {"a": 3.508, "b": 7.069, "c": 6.961}, "sites": [["Cr", "2a", 0, 0, 0], ["Co", "2b", 0.5, 0, 0.2535], ["Ni", "2a", 0, 0, 0.499], ["Ni", "2b", 0.5, 0, 0.7486], ["Ni", "4d", 0, 0.2492, 0.2499], ["Ni", "4e", 0.5, 0.252, 1.0001]], "relaxed_in": "r²SCAN", "starting_structure": "a calculated one from the Alexandria database"}, "ground_state": {"method": "r²SCAN", "program": "dft", "energy_above_hull_meV_per_atom": 52, "magnetic_order": "ferrimagnetic"}, "notes_on_the_results": {"notes": ["In the calculated order, spins are parallel out to 2.45 Å, and opposed in all of the Cr–Ni3 pairs at 2.48 Å and in none of the Ni1–Ni4 pairs at 2.48 Å. That leaves out the Ni atoms with smaller moments. An element's sites are numbered as they come in the structure. The real crystal's pattern can be another.", "Spin–orbit coupling is added to the collinear state by second variation. In r²SCAN the spin moments within atomic spheres are Cr −2.57, Co 1.87, Ni1 0.90, Ni2 0.31, Ni3 0.51, Ni4 0.58 μB. The magnetic atoms are taken to be those of Cr, Co, Ni1, Ni3 and Ni4.", "The easiest direction is b. Spins along a cost 0.0127 meV per magnetic atom more, and along c, the hardest, 0.0217. The barrier between the first two is K = 0.166 MJ/m³, to within about 0.061 from the k-points and how they are summed.", "In meV per magnetic atom, the energy along a less that along b is made of +0.0169 from spin–orbit coupling in second variation with smearing, −0.0032 from removing the smearing and −0.0010 from the dipolar fields between the atoms (without a sample's shape). Half the change in each element's spin–orbit energy is Cr +0.0018, Co −0.0072, Ni +0.0226. That splits what two elements cause together equally between them, and would add up to the first part if second order were exact.", "Orbital moments are means over a site's atoms, projected on orthogonalised (Löwdin) atomic orbitals, in second variation, and positive where parallel to the atom's spin.", "The dipolar part is summed over the spin density of the run without spin–orbit coupling. It leaves out each atom's field on itself, taking an atom to be all the points that lie nearest to it. With touching spheres as the atoms, it would be −0.0008 meV per magnetic atom, in place of −0.0010.", "In its projected form, r²SCAN sees the spin density only along the direction that is being tested, so a tilt of the spins away from that direction has no exchange field.", "The finest k-mesh has 3,456 points. The directions' energies are summed on it by tetrahedra, which have no smearing but converge more slowly with the k-mesh. The density, the spin and orbital moments and the elements' shares have a Gaussian smearing of 0.1 eV. The PAW data and the cutoff, of 561 eV, are the defaults of the DFT code."]}, "run_times": {"this_property": ["r²SCAN single point (8 atoms, 432 k-points, spin-polarised): 54 s on 4 vCPUs (Intel Xeon).", "NumPy and SciPy, dipolar sum over the spin density: 3 s on 4 vCPUs (Intel Xeon).", "r²SCAN single point with force-theorem magnetic anisotropy, continued from the converged state (8 atoms, 432 k-points, 3,456-point k-mesh for the non-self-consistent bands, spin-polarised): 6.9 min on 4 vCPUs (Intel Xeon).", "Together these used 31 vCPU-minutes."]}}